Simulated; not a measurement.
{"formula": "Sc2MnNiGa4", "space_group": "Amm2", "property": "relaxed structure and formation energy", "method": {"name": "r²SCAN", "program": "dft", "known_error": "On magnetic metals in our tests, it missed measured formation enthalpies by 0.08 eV per atom and volumes by 2% on average. Its competing phases and elements may have used any of our builds. Put on one zero, their energies agreed within 0.13 meV per atom in nine of ten, but about one magnetic run in fifty ended in another state."}, "notes": ["A learned potential took the relaxation's first steps, and DFT finished it. No distortion of lower symmetry was looked for, except any that an order of spins or orbitals brings, so the crystal may be unstable against one.", "The hull is built from a list of measured and predicted phases of these elements, in the same method. Most of those were relaxed by a learned potential and then loosely by DFT, which in a few left the potential's cell as it was.", "In our tests the cohesive energies of 22 transition metals missed by 0.4 eV per atom on average, and a compound carries its elements' errors in proportion.", "The states at the Fermi level are averaged over about 0.1 eV.", "A label such as Sc1 counts that element's sites, in the structure's order.", "Our list of phases has no other structure of this formula, so none was compared.", "r²SCAN can give a metal moments that are too large, or that the real one lacks, and can choose the wrong order."], "structure": {"cell": {"a": 6.333, "b": 4.132, "c": 9.834}, "sites": [["Sc", "2a", 0, 0, 0], ["Sc", "2b", 0.5, 0, 0.1559], ["Mn", "2a", 0, 0, 0.284], ["Ni", "2b", 0.5, 0, 0.8745], ["Ga", "4c", 0.2071, 0, 0.7085], ["Ga", "4c", 0.306, 0, 0.448]], "relaxed_in": "r²SCAN", "before_relaxation": {"source": "a calculated one from the Open Quantum Materials Database", "space_group": "Amm2", "cell": {"a": 6.452, "b": 4.093, "c": 9.772}, "sites": [["Sc", "2a", 0, 0, 0], ["Sc", "2b", 0.5, 0, 0.1502], ["Mn", "2a", 0, 0, 0.2815], ["Ni", "2b", 0.5, 0, 0.8695], ["Ga", "4c", 0.2058, 0, 0.7075], ["Ga", "4c", 0.3045, 0, 0.4409]]}}, "values": {"formation_energy_eV_per_atom": -0.555, "energy_above_hull_meV_per_atom": 58, "cohesive_energy_eV_per_atom": 3.97, "band_gap_eV": 0.0, "states_at_fermi_level_per_eV_per_atom": 0.31, "unenhanced_sommerfeld_coefficient_mJ_per_K2_per_mol_of_atoms": 0.74, "density_g_per_cm3": 6.23, "volume_Å3_per_atom": 16.08, "magnetic_order": "antiferromagnetic", "kind_of_order_is_decided_in_this_method": true, "net_moment_μB_per_formula_unit": 0.0, "dimensions_of_bonding": 3, "is_polar": true, "nearest_neighbours_Å": {"Ga–Ga": 2.46, "Ni–Ga": 2.47, "Mn–Ga": 2.52, "Sc–Ni": 2.77, "Sc–Mn": 2.79}, "neighbours": {"Sc1": "3 Mn (1 at 2.79 and 2 at 2.96 Å), 10 Ga (4 at 2.88, 2 at 3.15 and 4 at 3.19 Å), 2 Ni at 3.40 Å and 2 Sc at 3.52 Å", "Sc2": "3 Ni (1 at 2.77 and 2 at 2.98 Å), 10 Ga (4 at 2.82, 2 at 3.12 and 4 at 3.16 Å), 2 Mn at 3.41 Å and 2 Sc at 3.52 Å", "Mn": "6 Ga (2 at 2.52 and 4 at 2.56 Å) and 3 Sc (1 at 2.79 and 2 at 2.96 Å)", "Ni": "6 Ga (2 at 2.47 and 4 at 2.51 Å) and 3 Sc (1 at 2.77 and 2 at 2.98 Å)", "Ga1": "1 Ni at 2.47 Å, 2 Mn at 2.56 Å, 2 Ga at 2.62 and 2.64 Å and 5 Sc (2 at 2.82, 1 at 3.15 and 2 at 3.19 Å)", "Ga2": "2 Ga at 2.46 and 2.64 Å, 2 Ni at 2.51 Å, 1 Mn at 2.52 Å and 5 Sc (2 at 2.88, 1 at 3.12 and 2 at 3.16 Å)"}, "shortest_distances_of_other_pairs_Å": {"Mn–Ni": 3.88}, "lowest_mixture_of_other_formulas": [{"formula": "Sc3NiGa5", "space_group": "P-62m", "share_of_atoms": 0.562, "formation_energy_eV_per_atom": -0.721, "structure_is_by_analogy": true}, {"formula": "ScNiGa2", "space_group": "Cmcm", "share_of_atoms": 0.25, "formation_energy_eV_per_atom": -0.686, "structure_is_from": "the Materials Project"}, {"formula": "Mn3Ga", "space_group": "I4/mmm", "share_of_atoms": 0.125, "formation_energy_eV_per_atom": -0.172, "structure_is_from": "the Materials Project"}, {"formula": "MnGa", "space_group": "P4/mmm", "share_of_atoms": 0.062, "formation_energy_eV_per_atom": -0.236, "structure_is_from": "the Materials Project"}], "energy_above_that_mixture_meV_per_atom": 58}, "notes_on_the_results": {"notes": ["The formation energy is relative to hcp Sc (ferromagnetic in r²SCAN, unlike the real metal; the moments lower that metal by about 40 meV per Sc atom), antiferromagnetic δ-Mn (lower in r²SCAN than its usual form), ferromagnetic fcc Ni and α-Ga."]}, "run_times": {"relaxation_and_ground_state": ["The learned potential PET-OMat, first guess at the structure, which DFT may not use (8 atoms): 6 s on 4 vCPUs (Intel Xeon).", "r²SCAN single point, 3 runs (8 atoms, spin-polarised): from 24 s (384 k-points, light settings) to 83 s (320 k-points, light settings) on 4 vCPUs, summing to 2.4 min.", "r²SCAN single point, 8 runs (spin-polarised): from 17 s (16 atoms, 160 k-points, light settings) to 46 s (16 atoms, 384 k-points) on 16 vCPUs (AMD EPYC), summing to 3.3 min.", "r²SCAN relaxation, 4 runs (spin-polarised): from 21 s (8 atoms, 288 k-points, 6 steps) to 32 s (16 atoms, 180 k-points, 5 steps) on 16 vCPUs (AMD EPYC), summing to 1.8 min.", "r²SCAN single point with band energies (16 atoms, 384 k-points, bands at 198 k-points, spin-polarised): 95 s on 16 vCPUs (AMD EPYC).", "Together these used 2.0 vCPU-hours."]}}